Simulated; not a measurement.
{"formula": "W3Fe", "space_group": "Cmmm", "property": "magnetic ground state among collinear orders", "method": {"name": "r²SCAN", "program": "dft", "known_error": "On metals of V to Ni other than oxides and halides in our tests, it told rightly whether a magnet has a net moment or is an antiferromagnet in 82 of 96, made strong magnets' net moments 14% too large on average, and gave moments to 13 of 22 that have no magnetic order. Its competing phases and elements may have used any of our builds. Put on one zero, their energies agreed within 0.13 meV per atom in nine of ten, but about one magnetic run in fifty ended in another state."}, "notes": ["The moments are spins alone, and a site's is that within a sphere whose radius is about 0.4 of its atom's shortest bond.", "A label such as W2 counts that element's sites, in the structure's order.", "The values with spin–orbit coupling rest on a further run, with no atom moved and the spins started along c. All the others leave it out.", "r²SCAN puts the magnetic metals Cr, Fe and Co too low in energy beside many of their compounds, so one that has been made can seem unstable, most of all where that element is among its competing phases.", "Plain r²SCAN's moments in the antiferromagnetic metals that we tested were about right where the measured ones are large, but 1 to 2 μB too high where those are about 2 μB or less. Plain r²SCAN also gives moments, small or large, to many metals that have no magnetic order."], "caution": "Some of these results are doubtful; see the notes after them.", "values": {"magnetic_order": "antiferromagnetic", "kind_of_order_is_decided_in_this_method": true, "net_moment_μB_per_formula_unit": 0.0, "site_moments_μB": {"W2": [0.06, -0.06], "Fe": [2.63, -2.63]}, "with_spin_orbit": {"sizes_of_spin_moments_μB": {"Fe": 2.63}}, "without_it_on_the_same_k_points": {"sizes_of_spin_moments_μB": {"Fe": 2.64}}, "list_of_orders": [{"order": "the ground state's order (spins opposed in none of the Fe–Fe pairs at 2.70 Å and all at 8.65 Å)", "energy_meV_per_magnetic_atom": -12.4}, {"order": "spins opposed in none of the Fe–Fe pairs at 2.70 Å and half at 8.65 Å", "energy_meV_per_magnetic_atom": -4.4}, {"order": "parallel spins", "energy_meV_per_magnetic_atom": 0}, {"order": "spins opposed in 1/4 of the Fe–Fe pairs at 2.70 Å and all at 8.65 Å", "energy_meV_per_magnetic_atom": 86}, {"order": "spins opposed in all of the Fe–Fe pairs at 2.70 Å and none at 8.65 Å", "energy_meV_per_magnetic_atom": 226}]}, "structure": {"cell": {"a": 3.154, "b": 4.376, "c": 8.667}, "sites": [["W", "2a", 0, 0, 0], ["W", "4l", 0, 0.5, 0.2606], ["Fe", "2d", 0, 0, 0.5]], "relaxed_in": "r²SCAN", "starting_structure": "a calculated one from the Alexandria database"}, "ground_state": {"method": "r²SCAN", "program": "dft", "energy_above_hull_meV_per_atom": 110}, "notes_on_the_results": {"notes": ["By their coarse meshes of k-points, the list's energies can be several meV off.", "Spins are parallel out to 8.18 Å, and opposed in all of the Fe–Fe pairs at 8.67 Å and in none at 8.75 Å. The spins form alternating (001) layers, 8.7 Å apart.", "This is the lowest state found from 12 collinear starts. The list's distances and energies, per Fe, are from rougher runs with fewer k-points, on the structure relaxed from parallel spins. With the two compared states relaxed and with the full k-points, this state lies 13.8 meV per Fe below parallel spins. The list leaves out further states, from +160 up."]}}